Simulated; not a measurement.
{"formula": "BiMgCoO5", "space_group": "P2_1/c", "property": "Bader charges", "method": {"name": "r²SCAN+U (U = 2.3 eV on Co), with Bader's analysis of the density", "program": "our DFT code", "known_error": "In our tests on over 100 crystals, our DFT code's and VASP's mean charges of an element differed by 0.01 e in the median, and by about 0.3 e at most, in perchlorates, where our DFT code's match a calculation with all the electrons."}, "notes": ["Sites are numbered by element in the order of the structure's list, and are given only where an element's atoms differ by 0.05 e or more.", "A Bader charge is not an oxidation state: in a salt it's usually smaller, and in an alloy it also counts how the atoms share the space.", "Our own script averages the atoms' charges, and gives any maximum of the density on a bond between two like atoms of a non-metal or metalloid to those atoms.", "The values leave out spin–orbit coupling.", "The remaining notes are on the crystal's structure and ground state.", "In our tests on oxides, the gap in r²SCAN with a U missed measured ones by 0.5 eV on average, and was about as often too wide as too narrow.", "r²SCAN+U can choose the wrong magnetic order, or give one to a crystal that really has none."], "values": {"mean_charges_e": {"Bi": 2.55, "Mg": 1.77, "Co": 1.7, "O": -1.2}, "charges_of_unlike_sites_e": {"O1": -1.19, "O2": -1.2, "O3": -1.28, "O4": -1.17, "O5": -1.18}, "mean_basin_volumes_Å3": {"Bi": 14.1, "Mg": 4.8, "Co": 9.2, "O": 15.6}}, "structure": {"cell": {"a": 5.273, "b": 10.361, "c": 8.253, "beta": 110.11}, "sites": [["Bi", "4e", 0.0328, 0.1061, 0.1564], ["Mg", "4e", 0.463, 0.0894, 0.8323], ["Co", "4e", 0.137, 0.6162, 0.948], ["O", "4e", 0.1844, 0.2084, 0.6865], ["O", "4e", 0.1574, 0.5534, 0.1629], ["O", "4e", 0.2428, 0.042, 0.9908], ["O", "4e", 0.3025, 0.5338, 0.8118], ["O", "4e", 0.2925, 0.718, 0.5022]], "relaxed_in": "r²SCAN+U (U = 2.3 eV on Co)", "starting_structure": "a calculated one from the Materials Project"}, "ground_state": {"method": "r²SCAN+U", "program": "our DFT code", "energy_above_hull_meV_per_atom": 121, "magnetic_order": "antiferromagnetic", "kind_of_order_is_decided_in_this_method": false}, "run_times": {"this_property": ["Our DFT code, r²SCAN+U single point with Bader charges (32 atoms, 108 k-points, spin-polarised): 3.3 min on 16 vCPUs (Intel Xeon)."]}}